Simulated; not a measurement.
{"formula": "InGaSeS", "space_group": "P-3m1", "property": "electronic permittivity and Born charges", "method": {"name": "HSE06 perturbation theory, with the ions held, on the structure from r²SCAN+rVV10", "program": "dft", "known_error": "In our tests of HSE06 on 19 crystals without moments, the electronic permittivity was typically 2% from the measured one, and at worst 35% too low."}, "notes": ["The indices and the reflectance, at normal incidence, hold well below the gap and above the vibrations, and the polarisability is by Clausius and Mossotti's relation. A single permittivity is a mean over directions, and the single index and the reflectance follow from the mean electronic permittivity. The principal indices are listed lowest first, and the birefringence is their spread.", "Tensors have x along a and y in the plane of a and b, and a Born tensor is that of the atom at its site's listed position, with a row for each direction of the field.", "The structure's stability wasn't tested in HSE06.", "The remaining notes are on the crystal's structure and ground state.", "The gap in r²SCAN+rVV10 is typically 20 to 30% too narrow, by our tests."], "caution": "Some of these results are doubtful; see the notes after them.", "values": {"electronic_permittivity": 6.32, "refractive_index": 2.51, "principal_refractive_indices": [2.338, 2.599, 2.599], "birefringence": 0.261, "reflectance_below_the_gap": 0.186, "electronic_polarisability_Å3_per_formula_unit": 15.6, "electronic_permittivity_tensor": [[6.75, 0, 0], [0, 6.75, 0], [0, 0, 5.46]], "born_charges_e": [{"site": "In", "mean": 2.05, "tensor": [[2.44, 0, 0], [0, 2.44, 0], [0, 0, 1.27]]}, {"site": "Ga", "mean": 1.81, "tensor": [[2.27, 0, 0], [0, 2.27, 0], [0, 0, 0.88]]}, {"site": "Se", "mean": -1.85, "tensor": [[-2.32, 0, 0], [0, -2.32, 0], [0, 0, -0.92]]}, {"site": "S", "mean": -2.01, "tensor": [[-2.39, 0, 0], [0, -2.39, 0], [0, 0, -1.24]]}]}, "structure": {"cell": {"a": 3.807, "c": 16.26}, "sites": [["In", "2d", "1/3", "2/3", 0.1681], ["Ga", "2d", "1/3", "2/3", 0.329], ["Se", "2d", "1/3", "2/3", 0.6008], ["S", "2d", "1/3", "2/3", 0.9059]], "relaxed_in": "r²SCAN+rVV10", "starting_structure": "a calculated one, made by putting other elements into a structure from the Materials Project or the Crystallography Open Database and relaxing it with the learned potential PET-OMat"}, "ground_state": {"method": "r²SCAN+rVV10", "program": "dft", "energy_above_hull_meV_per_atom": 41, "magnetic_order": "none"}, "notes_on_the_results": {"notes": ["Where the gap without exact exchange is narrow or closed, as it is here, HSE06's electronic permittivity can be far off."]}, "run_times": {"this_property": ["HSE06 single point (8 atoms, 72 k-points): 24 s on 16 vCPUs (Intel Xeon).", "HSE06 DFPT permittivity and Born charges with their ground state (8 atoms, 72 k-points, 784-point k-mesh for the field's response in a reduced basis, 16-point k-mesh for the exact exchange in that response): 26 min on 32 vCPUs (Intel Xeon).", "Together these used 14 vCPU-hours."]}}